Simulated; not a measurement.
{"formula": "Ga3AlP4", "space_group": "P-43m", "property": "a dopant's or impurity's charge states, levels and formation energy", "of": {"defect": "Ta on Ga's site"}, "series": ["Guests on Ga's site in Ga3AlP4 (P-43m)", "Ta on Ga's site in different crystals"], "results": {"r²SCAN": {"method": {"name": "r²SCAN supercell at one k-point, searched from several starting structures in PBEsol, corrected for its size, and set against HSE06's band edges, with the energies of the states that are stable or nearly so from a larger supercell of 96 atoms", "program": "VASP 6.6.1 for the supercells and the alignment of the band edges, and our DFT code for the host's permittivities, gap in HSE06 and competing phases, with our own scripts for the search, the relaxations and the size correction", "known_error": "As it's run here, against 33 measured levels of 4d and 5d metals on a site (21 in Si or Ge), this method was 0.18 eV off on average, or 14% of the gap (35% at worst), and mostly too high, where guessing mid-gap is 26% off. Any that it didn't find in the gap (5) count as at its edge. That passed our mark. The tests of the method as it's run here weren't blind: the calculation, and our rules for which values count, were refined after results on those cases had been seen, though nothing was fitted to them. Formation energies were checked only for 8 interstitial 3d metals in Si, and were 0.43 eV (16%) from measured ones on average, and mostly too low.", "formation_energies": "They are VASP's, all shifted by under 0.01 eV, which is our DFT code's difference from it on single points at a charge of 0, each with its own elements. That is because VASP's PAW files here are lighter."}, "values": {"host_band_gap_in_HSE06_eV": 2.29, "stable_charges": [2, 1, 0, -1], "transition_levels": [{"charges": "+2/+1", "above_valence_band_eV": 0.45, "below_conduction_band_eV": 1.84}, {"charges": "+1/0", "above_valence_band_eV": 1.01, "below_conduction_band_eV": 1.27}, {"charges": "0/-1", "above_valence_band_eV": 2.19, "below_conduction_band_eV": 0.1}], "formation_energy_with_fermi_level_at_valence_band_top_eV": {"+2": 1.64, "+1": 2.08, "0": 3.1, "-1": 5.29, "-2": 7.96}, "formation_energy_with_fermi_level_in_mid_gap_eV": 3.1, "growth_for_these_energies": {"favours_the_defect": "most", "chemical_potentials_from_elements_at_0_K_eV": {"Ta": -1.0, "Ga": 0.0}, "in_equilibrium_with": ["solid GaP from the Materials Project", "solid TaP from the Materials Project"]}, "unpaired_electrons": {"+2": 0, "+1": 1, "0": 2, "-1": null}, "capture_of_a_carrier": {"charge_before": 1, "captures": "electron", "zero_phonon_line_eV": 1.27, "relaxation_energy_eV": 0.11, "mean_phonon_energy_meV": null, "huang_rhys_factor": null, "classical_barrier_to_nonradiative_capture_eV": null, "emission_peak_if_radiative_eV": 1.16, "emission_width_at_300_K_eV": 0.18}}, "bader_charges": {"method": "Bader's partition of r²SCAN's density in our DFT code, on VASP's structures and spins, in units of e. They are usually much smaller than formal charges.", "by_the_cell's_charge": {"+2": {"guest": 1.76, "atom_that_it_replaces": 0.92, "nearest_neighbours": [{"element": "P", "count": 4, "mean_charge": -1.27, "in_the_perfect_crystal": -1.24}]}, "+1": {"guest": 1.61, "atom_that_it_replaces": 0.92, "nearest_neighbours": [{"element": "P", "count": 4, "mean_charge": -1.31, "in_the_perfect_crystal": -1.24}]}, "0": {"guest": 1.42, "atom_that_it_replaces": 0.92, "nearest_neighbours": [{"element": "P", "count": 4, "mean_charge": -1.35, "in_the_perfect_crystal": -1.24}]}, "−1": {"guest": 1.32, "atom_that_it_replaces": 0.92, "nearest_neighbours": [{"element": "P", "count": 4, "mean_charge": -1.37, "in_the_perfect_crystal": -1.24}]}}}, "second_code": {"method": "Our DFT code repeated the stable states in r²SCAN as single points on VASP's structures and spins, with its own PAW files and its own energies of the elements. It then searched each for a lower electronic state, with the spin free and the atoms held. The structures, the band edges, any change in a larger supercell and any hydrogen-like estimate are taken from the first calculation, so those aren't checked.", "levels_above_valence_band": {"(+2/+1)": {"VASP_eV": 0.45, "dft_eV": 0.45, "difference_as_percent_of_the_gap": 0.1}, "(+1/0)": {"VASP_eV": 1.01, "dft_eV": 1.01, "difference_as_percent_of_the_gap": -0.2}, "(0/−1)": {"VASP_eV": 2.19, "dft_eV": 2.19, "difference_as_percent_of_the_gap": -0.1}}, "formation_energy_from_the_elements_in_mid_gap": {"VASP_eV": 2.1, "dft_eV": 2.1, "difference_as_percent": -0.2}, "search_by_charge": {"+2": "It found no state more than 0.05 eV lower.", "+1": "It found no state more than 0.05 eV lower.", "0": "It found no state more than 0.05 eV lower.", "−1": "It found no state more than 0.05 eV lower."}}, "g0w0": {"method": "Our DFT code ran G₀W₀ from r²SCAN, without spin–orbit coupling, on the host's own cell, with a k-mesh of 3×3×3, and on the defect's closed shells, with the supercell's 48 sites and one k-point. A closed shell's quasiparticle gives the level with the atoms held, and our own code corrects that for the cell's size, taking its charge as a point. VASP's energy of the relaxation that follows is added where an electron leaves, and subtracted where one arrives. A level that takes several electrons at once is the mean of its steps. These levels weren't converged in the cell's size or checked against measurements, and a d or f level can depend strongly on the functional from which G₀W₀ starts.", "host's_gap_eV": 2.5, "levels": {"(+2/+1)": {"r²SCAN's_level_as_percent_of_HSE06's_gap": 20, "G₀W₀'s_level_above_its_valence_band_eV": 0.62, "as_percent_of_its_gap": 25, "steps": [{"from_charge": 2, "to_charge": 1, "G₀W₀'s_level_with_the_atoms_held_eV": 0.71, "r²SCAN's_relaxation_energy_eV": 0.11, "change_in_a_larger_supercell_eV": 0.03}]}}}}, "HSE06": {"method": {"name": "HSE06 supercell at one k-point, with the atoms relaxed from where r²SCAN left them after a search in PBEsol, and corrected for its size, with r²SCAN's changes of energy in a larger supercell of 96 atoms", "program": "Our DFT code, after the semilocal runs in VASP 6.6.1, with our own scripts for the search, the relaxations and the size correction", "known_error": "As it's run here, against 33 measured levels of 4d and 5d metals on a site (21 in Si or Ge), this method was 0.12 eV off on average, or 10% of the gap (32% at worst), and mostly too high, where guessing mid-gap is 26% off. Any that it didn't find in the gap (6) count as at its edge. That passed our mark. The tests of the method as it's run here weren't blind: the calculation, and our rules for which values count, were refined after results on those cases had been seen, though nothing was fitted to them."}, "values": {"host_band_gap_eV": 2.29, "stable_charges": [2, 1, 0, -1], "transition_levels": [{"charges": "+2/+1", "above_valence_band_eV": 0.39, "below_conduction_band_eV": 1.9}, {"charges": "+1/0", "above_valence_band_eV": 1.01, "below_conduction_band_eV": 1.28}, {"charges": "0/-1", "above_valence_band_eV": 2.22, "below_conduction_band_eV": 0.07}], "capture_of_a_carrier": {"charge_before": 1, "captures": "electron", "zero_phonon_line_eV": 1.28, "relaxation_energy_eV": 0.13, "mean_phonon_energy_meV": 40, "huang_rhys_factor": 3.1, "classical_barrier_to_nonradiative_capture_eV": 2.65, "emission_peak_if_radiative_eV": 1.15, "emission_width_at_300_K_eV": 0.21}}}, "DD-RSH-CAM": {"method": {"name": "DD-RSH-CAM supercell at one k-point, with the atoms relaxed from where r²SCAN left them after a search in PBEsol, and corrected for its size, with r²SCAN's changes of energy in a larger supercell of 96 atoms", "program": "Our DFT code, after the semilocal runs in VASP 6.6.1, with our own scripts for the search, the relaxations and the size correction", "known_error": "As it's run here, against 31 measured levels of 4d and 5d metals on a site (21 in Si or Ge), this method was 0.17 eV off on average, or 13% of the gap (32% at worst), and mostly too high, where guessing mid-gap is 25% off. Any that it didn't find in the gap (6) count as at its edge. That passed our mark. It gave no value for 2 more. The tests of the method as it's run here weren't blind: the calculation, and our rules for which values count, were refined after results on those cases had been seen, though nothing was fitted to them."}, "values": {"host_band_gap_eV": 2.37, "stable_charges": [2, 1, 0, -1], "transition_levels": [{"charges": "+2/+1", "above_valence_band_eV": 0.47, "below_conduction_band_eV": 1.91}, {"charges": "+1/0", "above_valence_band_eV": 1.05, "below_conduction_band_eV": 1.33}, {"charges": "0/-1", "above_valence_band_eV": 2.28, "below_conduction_band_eV": 0.1}], "capture_of_a_carrier": {"charge_before": 1, "captures": "electron", "zero_phonon_line_eV": 1.33, "relaxation_energy_eV": 0.12, "mean_phonon_energy_meV": null, "huang_rhys_factor": null, "classical_barrier_to_nonradiative_capture_eV": null, "emission_peak_if_radiative_eV": 1.2, "emission_width_at_300_K_eV": 0.19}}}}, "agreement": "The functionals r²SCAN, HSE06 and DD-RSH-CAM agree that this defect can turn positive (a donor level) or negative (an acceptor level), and that it is stable at a charge of +2, +1, 0 and −1. A level counts here however deep it is, and needn't dope the crystal. Of the levels that can be compared, (+2/+1) differs most: r²SCAN, HSE06 and DD-RSH-CAM put it 20%, 17% and 20% of the way up their gaps, and differ by 3% of the gap. These results aren't independent: the hybrids start from r²SCAN's structures and spins, or from each other's, and try no other charge, and r²SCAN takes HSE06's band edges. At a charge of −1 their spins differ, with a net moment of 1 μB in r²SCAN, 3 μB in HSE06 and 3 μB in DD-RSH-CAM.", "formation_energy_from_the_elements_in_mid_gap": {"about": "The guest comes from its element at 0 K, and any atom that it replaces returns to its own, so no compound limits their chemical potentials. The Fermi level is in the middle of HSE06's gap, and each method has its own lowest charge there. The elements have r²SCAN's structures and magnetic orders in each method, but for weak moments and moves worth under 0.05 eV, and any change that r²SCAN found in a larger supercell is added in each. Unless it's noted otherwise, the r²SCAN and rev-vdW-DF2 values are VASP's, shifted by our DFT code's difference from it on single points in r²SCAN. The HSE06 value comes from the same code and supercells as its levels, with no dispersion forces. The rev-vdW-DF2 value comes from single points in VASP on r²SCAN's structures and spins, at each charge within 0.5 eV of the lowest in r²SCAN. HSE06's and rev-vdW-DF2's formation energies haven't been checked against measurements. HSE06's value rests on elemental Ta, and a hybrid is poorly suited to a metal with partly filled d bands.", "r²SCAN": {"program": "VASP, shifted towards our DFT code", "charge": 0, "energy_eV": 2.1}, "HSE06": {"program": "our DFT code", "charge": 0, "energy_eV": 2.17, "by_charge_with_fermi_level_at_valence_band_top_eV": {"+2": 0.78, "+1": 1.17, "0": 2.17, "−1": 4.39}}, "rev-vdW-DF2": {"program": "VASP, shifted towards our DFT code", "charge": 0, "energy_eV": 2.41}, "agreement": {"on_the_sign": "they agree", "spread_eV": 0.31, "spread_as_percent_of_the_mean_size": 14}}, "explaining_quantities": {"about": "These are for the first supercell, and the charges that came out stable, except those whose energy is only an estimate. Each functional relaxes from the last one's structure, and stops once it's predicted to gain under 8 meV more (16 in r²SCAN, after its first step), so distances may be a few hundredths of an Å off its own minimum, or still the last one's. One k-point can split bonds that should be equal, by as much as 6% for a soft centre in a narrow gap, and so a splitting of that size doesn't show a real distortion. A guest's move off its site may be false too. Orbitals are Kohn–Sham ones at the supercell's one k-point, which misses the band edges, and count from that functional's own valence-band top with no correction for the cell's charge, so they aren't transition levels. The nearest atoms needn't all be bonded.", "host_band_edges_on_r²SCAN's_structure_with_the_mean_potentials_aligned": {"r²SCAN": {"valence_band_top_eV": 0.0, "conduction_band_bottom_eV": 1.89}, "HSE06": {"valence_band_top_eV": -0.26, "conduction_band_bottom_eV": 2.03}}, "host_static_permittivity_in_r²SCAN_principal_values": [10.9, 10.9, 10.9], "r²SCAN": {"moments_and_shares": "within VASP's atomic spheres", "nearest_atoms_of_the_replaced_atom_Å": {"P": [2.36, 2.36, 2.36, 2.36]}, "by_charge": {"+2": {"nearest_atoms_Å": {"P": [2.41, 2.41, 2.41, 2.41]}, "guest_off_its_site_Å": 0.02, "largest_move_of_a_host_atom_Å": 0.09, "the_cell's_moment_μB": 0, "highest_filled_orbital": {"eV": -0.78, "percent_on_the_guest": 1}, "lowest_empty_orbital": {"eV": 0.69, "percent_on_the_guest": 67}}, "+1": {"nearest_atoms_Å": {"P": [2.43, 2.43, 2.43, 2.43]}, "guest_off_its_site_Å": 0.02, "largest_move_of_a_host_atom_Å": 0.09, "the_cell's_moment_μB": 1, "moment_on_the_guest_μB": 0.59, "highest_filled_orbital": {"eV": 0.46, "percent_on_the_guest": 66}, "lowest_empty_orbital": {"eV": 0.96, "percent_on_the_guest": 73}}, "0": {"nearest_atoms_Å": {"P": [2.45, 2.45, 2.45, 2.45]}, "guest_off_its_site_Å": 0.01, "largest_move_of_a_host_atom_Å": 0.09, "the_cell's_moment_μB": 2, "moment_on_the_guest_μB": 1.12, "highest_filled_orbital": {"eV": 0.85, "percent_on_the_guest": 73}, "lowest_empty_orbital": {"eV": 1.93, "percent_on_the_guest": 39}}, "-1": {"is_settled": false, "nearest_atoms_Å": {"P": [2.42, 2.42, 2.42, 2.42]}, "guest_off_its_site_Å": 0.01, "largest_move_of_a_host_atom_Å": 0.06, "the_cell's_moment_μB": 1, "moment_on_the_guest_μB": 0.68, "highest_filled_orbital": {"eV": 1.79, "percent_on_the_guest": 52}, "lowest_empty_orbital": {"eV": 2.07, "percent_on_the_guest": 26}}}}, "HSE06": {"moments_and_shares": "Hirshfeld's and Voronoi's, in our DFT code", "nearest_atoms_of_the_replaced_atom_Å": {"P": [2.36, 2.36, 2.36, 2.36]}, "by_charge": {"+2": {"nearest_atoms_Å": {"P": [2.38, 2.38, 2.38, 2.38]}, "guest_off_its_site_Å": 0.03, "largest_move_of_a_host_atom_Å": 0.08, "the_cell's_moment_μB": 0, "highest_filled_orbital": {"eV": -0.81, "percent_on_the_guest": 1}, "lowest_empty_orbital": {"eV": 1.18, "percent_on_the_guest": 46}}, "+1": {"nearest_atoms_Å": {"P": [2.41, 2.41, 2.41, 2.41]}, "guest_off_its_site_Å": 0.02, "largest_move_of_a_host_atom_Å": 0.07, "the_cell's_moment_μB": 1, "moment_on_the_guest_μB": 0.68, "highest_filled_orbital": {"eV": 0.39, "percent_on_the_guest": 47}, "lowest_empty_orbital": {"eV": 1.5, "percent_on_the_guest": 49}}, "0": {"nearest_atoms_Å": {"P": [2.43, 2.43, 2.43, 2.43]}, "guest_off_its_site_Å": 0.01, "largest_move_of_a_host_atom_Å": 0.07, "the_cell's_moment_μB": 2, "moment_on_the_guest_μB": 1.32, "highest_filled_orbital": {"eV": 0.82, "percent_on_the_guest": 51}, "lowest_empty_orbital": {"eV": 2.36, "percent_on_the_guest": 21}}, "-1": {"nearest_atoms_Å": {"P": [2.43, 2.43, 2.44, 2.44]}, "guest_off_its_site_Å": 0.1, "largest_move_of_a_host_atom_Å": 0.15, "the_cell's_moment_μB": 3, "moment_on_the_guest_μB": 1.61, "highest_filled_orbital": {"eV": 1.91, "percent_on_the_guest": 27}, "lowest_empty_orbital": {"eV": 2.5, "percent_on_the_guest": 9}}}}, "DD-RSH-CAM": {"moments_and_shares": "Hirshfeld's and Voronoi's, in our DFT code", "nearest_atoms_of_the_replaced_atom_Å": {"P": [2.37, 2.37, 2.37, 2.37]}, "by_charge": {"+2": {"nearest_atoms_Å": {"P": [2.39, 2.39, 2.39, 2.39]}, "guest_off_its_site_Å": 0.02, "largest_move_of_a_host_atom_Å": 0.09, "the_cell's_moment_μB": 0, "highest_filled_orbital": {"eV": -0.8, "percent_on_the_guest": 1}, "lowest_empty_orbital": {"eV": 1.34, "percent_on_the_guest": 46}}, "+1": {"nearest_atoms_Å": {"P": [2.41, 2.41, 2.42, 2.42]}, "guest_off_its_site_Å": 0.01, "largest_move_of_a_host_atom_Å": 0.08, "the_cell's_moment_μB": 1, "moment_on_the_guest_μB": 0.7, "highest_filled_orbital": {"eV": 0.37, "percent_on_the_guest": 47}, "lowest_empty_orbital": {"eV": 1.62, "percent_on_the_guest": 49}}, "0": {"nearest_atoms_Å": {"P": [2.42, 2.42, 2.42, 2.42]}, "guest_off_its_site_Å": 0.01, "largest_move_of_a_host_atom_Å": 0.06, "the_cell's_moment_μB": 2, "moment_on_the_guest_μB": 1.32, "highest_filled_orbital": {"eV": 0.77, "percent_on_the_guest": 51}, "lowest_empty_orbital": {"eV": 2.48, "percent_on_the_guest": 19}}, "-1": {"nearest_atoms_Å": {"P": [2.43, 2.44, 2.44, 2.45]}, "guest_off_its_site_Å": 0.08, "largest_move_of_a_host_atom_Å": 0.14, "the_cell's_moment_μB": 3, "moment_on_the_guest_μB": 1.62, "highest_filled_orbital": {"eV": 1.91, "percent_on_the_guest": 25}, "lowest_empty_orbital": {"eV": 2.62, "percent_on_the_guest": 13}}}}}, "structure": {"host": {"relaxed_in": "r²SCAN", "relaxed_by": "our DFT code", "cell": {"a": 5.459}, "sites": [["Ga", "3c", 0, 0.5, 0.5], ["Al", "1a", 0, 0, 0], ["P", "4e", 0.25, 0.25, 0.25]], "starting_structure": "an ordered model of a disordered alloy, made by putting other elements into a structure from the Materials Project or the Crystallography Open Database and relaxing it with the learned potential PET-OMat"}, "defect_in_r²SCAN": {"supercell_vectors_Å": [[-5.459, -5.459, 5.459], [-5.459, 5.459, 5.459], [-5.459, 0.0, -10.919]], "the_16_nearest_atoms_from_the_guest_by_charge_Å": {"+2": [["P", 1.39, -1.4, -1.38], ["P", -1.39, -1.41, 1.38], ["P", -1.4, 1.37, -1.4], ["P", 1.4, 1.38, 1.39], ["Al", -0.02, 2.75, 2.76], ["Al", 0.05, -2.77, 2.75], ["Al", 0.03, 2.75, -2.77], ["Al", -0.05, -2.77, -2.76], ["Ga", -2.78, 2.76, 0.04], ["Ga", -2.77, 0.04, 2.77], ["Ga", 2.79, 2.76, -0.05], ["Ga", 2.78, 0.04, -2.78], ["Ga", -2.77, -2.79, -0.07], ["Ga", 2.77, -2.79, 0.06], ["Ga", 2.79, -0.07, 2.77], ["Ga", -2.78, -0.07, -2.79]], "+1": [["P", 1.43, 1.4, 1.38], ["P", -1.43, 1.39, -1.38], ["P", -1.42, -1.42, 1.37], ["P", 1.41, -1.42, -1.38], ["Al", -0.01, 2.74, 2.74], ["Al", 0.03, -2.75, 2.73], ["Al", 0.01, 2.74, -2.75], ["Al", -0.04, -2.75, -2.74], ["Ga", -2.77, 0.01, 2.75], ["Ga", 2.76, 0.02, -2.77], ["Ga", 2.77, -0.05, 2.75], ["Ga", -2.77, -0.04, -2.77], ["Ga", 2.78, 2.76, -0.04], ["Ga", -2.79, 2.76, 0.02], ["Ga", 2.77, -2.79, 0.02], ["Ga", -2.78, -2.79, -0.03]], "0": [["P", 1.42, 1.41, 1.41], ["P", -1.42, 1.41, -1.41], ["P", 1.41, -1.42, -1.41], ["P", -1.41, -1.42, 1.41], ["Al", 0.0, 2.75, -2.75], ["Al", 0.0, 2.75, 2.75], ["Al", -0.01, -2.75, -2.75], ["Al", 0.01, -2.75, 2.75], ["Ga", -2.76, 0.0, 2.75], ["Ga", -2.75, -0.02, -2.76], ["Ga", 2.76, -0.01, 2.75], ["Ga", -2.75, -2.76, 0.0], ["Ga", -2.76, 2.75, 0.01], ["Ga", 2.76, 0.0, -2.75], ["Ga", 2.75, -2.76, 0.0], ["Ga", 2.76, 2.75, -0.01]], "-1, not settled": [["P", -1.4, 1.39, -1.4], ["P", 1.4, 1.4, 1.4], ["P", 1.39, -1.4, -1.4], ["P", -1.39, -1.4, 1.41], ["Al", 0.01, 2.74, 2.73], ["Al", 0.0, 2.74, -2.73], ["Al", 0.01, -2.75, 2.74], ["Al", -0.01, -2.75, -2.74], ["Ga", -2.75, -0.01, -2.74], ["Ga", 2.76, -0.01, 2.73], ["Ga", -2.75, -0.01, 2.74], ["Ga", -2.76, 2.74, -0.01], ["Ga", 2.76, -0.01, -2.75], ["Ga", -2.74, -2.76, 0.02], ["Ga", 2.76, 2.74, 0.0], ["Ga", 2.75, -2.76, -0.02]]}}}, "notes": {"on all the methods": ["Charges from +2 to −2 were calculated, in a supercell of 48 atoms whose images lie 9.5 Å apart. There, at one mean-value k-point, away from Γ, VASP relaxed 40 defect structures with PBEsol, and then, with r²SCAN, the best at each charge that the defect held. A relaxation stops, often at its first step in the second functional, once it is predicted to gain under 4 meV more in the first or 8 meV in the second (16 after its first step), and that gain is counted. One that runs out of steps may have up to 50 meV left. The size correction (after Kumagai and Oba) uses a static permittivity of 10.9. Of the structures in PBEsol, 20 began from random distortions, at charges of +2, +1, 0, −1 and −2. Where PBEsol left other forms near the best there, the lowest few were relaxed in r²SCAN too. That stage found no clearly lower state that is counted.", "Only the nearest neighbours are listed, so longer bonds may be left out.", "Every value leaves out spin–orbit coupling, which in r²SCAN narrows the host's gap by 0.02 eV (1%). It is strong in the 5d shell of Ta, so any level or spin that involves that shell is less sure.", "The host was relaxed with its symmetry kept. On a coarser k-mesh that both codes took, VASP's gap with the supercell's PAW files differs from our DFT code's in HSE06 by +0.000 eV (+0.0%), and in DD-RSH-CAM by +0.007 eV (+0.3%).", "DD-RSH-CAM's share of exact exchange comes from the electronic permittivity in r²SCAN, and wasn't made self-consistent. Fitted to the screening in the random-phase approximation on r²SCAN's bands, its inverse range is 1.25 Å⁻¹.", "The search can still miss a lower structure. In 91 settled defects of a random sample, twelve further random starting structures at each charge that they held lowered the least energy at some Fermi level by over 0.1 eV in 11, in r²SCAN's first supercell. The median of those falls was 0.4 eV (17% of the gap), and the largest 1.9 eV. Counting unstable charges too, 27 of 424 states fell by over 0.1 eV. This record's values include no such further random structures.", "To scale any error here, 0.1 eV is 4.4% of this crystal's gap in HSE06. The tests and other runs of ours that the methods' notes cite mostly used earlier builds of the programs."], "on r²SCAN": ["Aligned by the mean electrostatic potential, HSE06's valence-band top lies 0.26 eV below r²SCAN's, and its conduction-band bottom 0.14 eV above r²SCAN's, whose gap is 1.89 eV with the supercell's settings. Unless it is said below, a deep level stays put while those edges move, so its depth changes by that edge's shift.", "With r²SCAN, VASP also relaxed the states that are stable or nearly so in a larger supercell, of 96 atoms whose images lie 13.4 Å apart, and corrected them likewise. That changed their energies by −0.08 eV at +2, −0.06 eV at +1, −0.05 eV at 0 and −0.10 eV at −1. The results include those changes, while the structures and the relaxation that follows a capture are the first cell's. Any other charge takes the change of the nearest one that was repeated. Counting from the valence-band top, the first cell alone gave (+2/+1) at 0.42 eV; (+1/0) at 1.01 eV; (0/−1) at 2.24 eV.", "At a charge of +2, it has 4 P at 2.41 Å, where Ga had 4 P at 2.36 Å. At a charge of +1, with one unpaired electron and 74% of the atoms' spin on one Ta, it has 4 P at 2.43 Å, where Ga had 4 P at 2.36 Å. At a charge of 0, with two unpaired electrons and 75% of the atoms' spin on one Ta, it has 4 P at 2.45 Å, where Ga had 4 P at 2.36 Å. At a charge of −1, with one unpaired electron and 78% of the atoms' spin on one Ta, it has 4 P at 2.42 Å, where Ga had 4 P at 2.36 Å.", "These energies put the crystal 3 meV per atom above its competing phases of other formulas, which is within the functional's error, so it is taken as level with them, which narrows the chemical potentials' range or fixes them.", "At a charge of +1 the defect can capture an electron from the conduction-band bottom, which frees 1.27 eV. The atoms then move, by 1.0 amu^½ Å in mass-weighted distance, and give 0.11 eV to phonons, so the emission peaks at 1.16 eV. Of that relaxation, 0.04 eV is the correction for the cell's size, mostly for the ions' polarisation beyond it. The motion and its forces are only those within the cell. They relax too little within the cell for the phonons' energy to be told from noise, but by a classical estimate the band is 0.18 eV wide at half its height at 300 K. As it came, that energy is 36 meV, for a Huang–Rhys factor of 3.1, which is only for information. The two states' parabolas cross 3.0 eV up, which is the classical barrier to capture without light. Any error in HSE06's gap passes into these energies. This isn't the light of a transition within Ta's own d or f shells, which wasn't calculated. With so little relaxation the barrier can't be told from noise either. In our tests of an earlier version of this method in GaN, emission peaks were 0.15 to 0.9 eV too low, or 4 to 26% of its gap.", "Where Ta has a partly filled d or f shell, its levels are less sure, since r²SCAN misplaces such a shell. The spin isn't settled, since in the first supercell, with three unpaired electrons the charge of −1 lies only about 0.04 eV higher than with one.", "At a charge of −2, where it isn't stable, the last carriers may be the band's own, which only so small a cell holds near the defect. The level (0/−1) lies inside r²SCAN's own conduction band, and would leave the gap if it moved with that edge to HSE06's. The level (0/−1) lies so near the conduction-band bottom that the charge −1 may not be stable.", "The chemical potentials rest on energies at 0 K in r²SCAN, by our DFT code, of the elements, the host and any competing phases, each relaxed within its symmetry and searched for lower magnetic states in small cells. Those phases were picked from lists of known and predicted crystals by earlier calculations and learned potentials' estimates, so one may have been missed. Unmeasured cells that seem to be only the host with a little of the guest weren't counted.", "The formation energy depends only on the difference between the two chemical potentials, and other pairs may give the same."], "on HSE06": ["Our DFT code then relaxed the perfect cell and seven of the defect's structures in HSE06, on the same lattice. The perfect cell's atoms hardly moved. The valence-band top and the gap of 2.29 eV are HSE06's by our DFT code for the crystal's own cell, whose atoms were relaxed likewise, but on a k-mesh and with its symmetry kept. That hardly changed the gap.", "At each structure's end our DFT code searched for a lower electronic state, with the net spin free. The atoms were held in that search, so it can miss a state that is lower only once they have moved. At a charge of −2 the state that counts is that search's, with four unpaired electrons, and lies 0.16 eV below the state with no net spin from which the search began, which is part of its gain on relaxing.", "With r²SCAN, VASP also relaxed the states that are stable or nearly so in a larger supercell, of 96 atoms whose images lie 13.4 Å apart, and corrected them likewise. That changed their energies by −0.08 eV at +2, −0.06 eV at +1, −0.05 eV at 0 and −0.10 eV at −1. HSE06 wasn't run in that cell, and its energies at those charges are given the same changes. Any other charge takes the change of the nearest one that was repeated.", "As the Fermi level rises through the gap, the defect's charge goes from +2 to +1, then 0, then −1. (+2/+1) lies 0.39 eV above the valence-band top and 1.90 eV below the conduction-band bottom. (+1/0) lies 1.01 eV above the valence-band top and 1.28 eV below the conduction-band bottom. (0/−1) lies 2.22 eV above the valence-band top and 0.07 eV below the conduction-band bottom.", "Counting from the valence-band top, the study from r²SCAN's energies, in the same gap, has (+2/+1) at 0.45 eV; (+1/0) at 1.01 eV; (0/−1) at 2.19 eV.", "At a charge of +2, it has 4 P at 2.38 Å, where Ga had 4 P at 2.36 Å. At a charge of +1, with one unpaired electron and 69% of the atoms' spin on one Ta, it has 4 P at 2.41 Å, where Ga had 4 P at 2.36 Å. At a charge of 0, with two unpaired electrons and 66% of the atoms' spin on one Ta, it has 4 P at 2.43 Å, where Ga had 4 P at 2.36 Å. At a charge of −1, with three unpaired electrons and 54% of the atoms' spin on one Ta, it has 4 P at 2.43 Å, where Ga had 4 P at 2.36 Å.", "The defect's own relaxation in HSE06 gained 0.01 eV at +2, 0.01 eV at +1, 0.01 eV at 0, 0.01 eV at −1 and 0.17 eV at −2.", "At a charge of +1 the defect can capture an electron from the conduction-band bottom, which frees 1.28 eV. The atoms then move, by 1.2 amu^½ Å in mass-weighted distance, and give 0.13 eV to phonons, so the emission peaks at 1.15 eV. Of that relaxation, 0.04 eV is the correction for the cell's size, mostly for the ions' polarisation beyond it. The motion and its forces are only those within the cell. By the forces that set off that motion, the phonons' mean energy is 40 meV, and so the Huang–Rhys factor is 3.1. That makes the band 0.17 eV wide at half its height in the cold, and 0.21 eV at 300 K. The two states' parabolas cross 2.7 eV up, which is the classical barrier to capture without light. Any error in HSE06's gap passes into these energies. Stiff modes rule the phonons' mean energy, so the Huang–Rhys factor is a lower bound. This isn't the light of a transition within Ta's own d or f shells, which wasn't calculated. This hybrid's light, as it's calculated here, wasn't checked against measurement.", "Where Ta has a partly filled d or f shell, its levels are less sure, since its starting structures and spins come from semilocal functionals, and a hybrid too can misplace such a shell.", "The level (0/−1) lies so near the conduction-band bottom that the charge −1 may not be stable."], "on DD-RSH-CAM": ["Our DFT code then relaxed the perfect cell and seven of the defect's structures in DD-RSH-CAM, on the same lattice. The perfect cell's atoms moved by up to 0.01 Å, which gained 0.01 eV, and the defect's structures were given the same moves beforehand. The valence-band top and the gap of 2.38 eV are DD-RSH-CAM's by our DFT code for the crystal's own cell, whose atoms were relaxed likewise, but on a k-mesh and with its symmetry kept. That widened the gap by 0.01 eV. DD-RSH-CAM's share of exact exchange falls from 100% at short range to 11% at long range, which is the inverse of the crystal's electronic permittivity, and is half way between at 0.4 Å.", "At each structure's end our DFT code searched for a lower electronic state, with the net spin free. The atoms were held in that search, so it can miss a state that is lower only once they have moved. At a charge of −1 the state that counts is that search's, with three unpaired electrons, and lies 0.09 eV below the state with one unpaired electron from which the search began, which is part of its gain on relaxing. At a charge of −2 the state that counts is that search's, with four unpaired electrons, and lies 0.21 eV below the state with no net spin from which the search began, which is part of its gain on relaxing.", "With r²SCAN, VASP also relaxed the states that are stable or nearly so in a larger supercell, of 96 atoms whose images lie 13.4 Å apart, and corrected them likewise. That changed their energies by −0.08 eV at +2, −0.06 eV at +1, −0.05 eV at 0 and −0.10 eV at −1. DD-RSH-CAM wasn't run in that cell, and its energies at those charges are given the same changes. Any other charge takes the change of the nearest one that was repeated.", "As the Fermi level rises through the gap, the defect's charge goes from +2 to +1, then 0, then −1. (+2/+1) lies 0.47 eV above the valence-band top and 1.91 eV below the conduction-band bottom. (+1/0) lies 1.05 eV above the valence-band top and 1.33 eV below the conduction-band bottom. (0/−1) lies 2.28 eV above the valence-band top and 0.10 eV below the conduction-band bottom.", "Counting from the valence-band top, the study from r²SCAN's energies, in HSE06's gap of 2.3 eV, has (+2/+1) at 0.45 eV; (+1/0) at 1.01 eV; (0/−1) at 2.19 eV. That puts (+2/+1) 1.84 eV, (+1/0) 1.27 eV and (0/−1) 0.10 eV below HSE06's conduction-band bottom.", "At a charge of +2, it has 4 P at 2.39 Å, where Ga had 4 P at 2.37 Å. At a charge of +1, with one unpaired electron and 70% of the atoms' spin on one Ta, it has 4 P at 2.41 Å, where Ga had 4 P at 2.37 Å. At a charge of 0, with two unpaired electrons and 66% of the atoms' spin on one Ta, it has 4 P at 2.42 Å, where Ga had 4 P at 2.37 Å. At a charge of −1, with three unpaired electrons and 54% of the atoms' spin on one Ta, it has 4 P at 2.44 Å, where Ga had 4 P at 2.37 Å.", "The defect's own relaxation in DD-RSH-CAM gained 0.01 eV at +2, 0.01 eV at +1, 0.01 eV at 0, 0.10 eV at −1 and 0.22 eV at −2.", "At a charge of +1 the defect can capture an electron from the conduction-band bottom, which frees 1.33 eV. The atoms then move, by 1.2 amu^½ Å in mass-weighted distance, and give 0.12 eV to phonons, so the emission peaks at 1.20 eV. Of that relaxation, 0.04 eV is the correction for the cell's size, mostly for the ions' polarisation beyond it. The motion and its forces are only those within the cell. They relax too little within the cell for the phonons' energy to be told from noise, but by a classical estimate the band is 0.19 eV wide at half its height at 300 K. As it came, that energy is 39 meV, for a Huang–Rhys factor of 3.1, which is only for information. The two states' parabolas cross 3.0 eV up, which is the classical barrier to capture without light. Any error in DD-RSH-CAM's gap passes into these energies. This isn't the light of a transition within Ta's own d or f shells, which wasn't calculated. With so little relaxation the barrier can't be told from noise either. This hybrid's light, as it's calculated here, wasn't checked against measurement.", "Where Ta has a partly filled d or f shell, its levels are less sure, since its starting structures and spins come from semilocal functionals, and a hybrid too can misplace such a shell.", "The level (0/−1) lies so near the conduction-band bottom that the charge −1 may not be stable."]}, "run_times": ["HSE06 single point, with a search for lower states, in our DFT code, 2 runs (48 atoms): 96 to 180 s each on 8 vCPUs (AMD EPYC, Intel Xeon).", "HSE06 relaxation, with a search for lower states, in our DFT code, 8 runs (48 atoms): 35 to 798 s each on 8 vCPUs (AMD EPYC, Intel Xeon).", "HSE06 band edges of the host in our DFT code (8 atoms): 6 s on 16 vCPUs (AMD EPYC).", "HSE06 relaxation of the host's own cell in our DFT code (8 atoms): 9 s on 8 vCPUs (AMD EPYC).", "HSE06 band edges of the host in our DFT code (8 atoms): 7 s on 8 vCPUs (AMD EPYC).", "DD-RSH-CAM single point, with a search for lower states, in our DFT code, 2 runs (48 atoms): 88 to 394 s each on 8 vCPUs (AMD EPYC, Intel Xeon).", "DD-RSH-CAM relaxation, with a search for lower states, in our DFT code, 8 runs (48 atoms): 55 to 1,105 s each on 8 vCPUs (AMD EPYC, Intel Xeon).", "DD-RSH-CAM band edges of the host in our DFT code (8 atoms): 7 s on 16 vCPUs (AMD EPYC).", "DD-RSH-CAM relaxation of the host's own cell in our DFT code (8 atoms): 35 s on 8 vCPUs (Intel Xeon).", "DD-RSH-CAM band edges of the host in our DFT code (8 atoms): 15 s on 8 vCPUs (AMD EPYC).", "HSE06 single point of a reference in our DFT code, 2 runs (1 to 4 atoms): 13 to 23 s each on 8 vCPUs (AMD EPYC).", "r²SCAN single point, with a search for lower states, in our DFT code, 5 runs (48 atoms): 27 to 156 s each on 8 vCPUs (AMD EPYC, Intel Xeon).", "r²SCAN single point of a reference in our DFT code, 2 runs (1 to 4 atoms): 5 to 6 s each on 8 vCPUs (AMD EPYC, Intel Xeon).", "G₀W₀ of the host in our DFT code (8 atoms): 8 s on 16 vCPUs (AMD EPYC).", "G₀W₀ of a doped supercell in our DFT code (48 atoms): 40 s on 16 vCPUs (Intel Xeon)."]}